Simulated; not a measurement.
{"formula": "C6H10EuN3O11P2", "space_group": "C2/c", "property": "lattice thermal conductivity", "of": {"temperature_K": 300}, "method": {"name": "the phonons' Boltzmann equation with three-phonon, four-phonon and isotope scattering but none by spins, and wave-like tunnelling between branches, on forces from r²SCAN+rVV10", "program": "The DFT code, phono3py 4.13 and FourPhonon 1.3, with our own scripts for the force constants", "known_error": "In our tests near 300 K, some in PBEsol, crystals that were too anharmonic for this method or had imaginary modes came out at 0.3 to 4 times the measured value."}, "notes": ["An element's sites are numbered in the order in which the structure lists them.", "Wavevectors q are in the reciprocal axes of the conventional cell.", "The remaining notes are on the crystal's structure and ground state.", "r²SCAN puts Eu's filled 4f levels too high, which narrows the gap of a compound of divalent Eu or closes it, and its volume can be 5% too small. It also binds trivalent Eu too weakly, by about 0.6 eV for each Eu atom beyond its usual error, in our test against measurement.", "Beside the open 4f shell of trivalent Ce, Eu or Yb, the gap in r²SCAN+rVV10 usually opens at the 4f levels, and was 4 to 8 times too narrow in our tests on five oxides.", "r²SCAN+rVV10 can choose the wrong magnetic order, or give one to a crystal that really has none."], "caution": "Some of these results are doubtful; see the notes after them.", "values": {"conductivity_W_per_m_K": null}, "structure": {"cell": {"a": 13.621, "b": 10.702, "c": 9.959, "beta": 108.31}, "sites": [["Eu", "4e", 0, 0.1346, 0.25], ["C", "8f", 0.1416, 0.2377, 0.9236], ["C", "8f", 0.1796, 0.2555, 0.697], ["C", "8f", 0.1815, 0.2365, 0.0815], ["P", "8f", 0.1549, 0.0999, 0.6197], ["O", "4e", 0, 0.5371, 0.25], ["O", "8f", 0.0649, 0.3609, 0.3462], ["O", "8f", 0.0772, 0.0354, 0.6741], ["O", "8f", 0.1166, 0.2244, 0.1447], ["O", "8f", 0.1294, 0.1144, 0.4618], ["O", "8f", 0.2386, 0.4723, 0.3188], ["N", "4e", 0, 0.4223, 0.25], ["N", "8f", 0.2182, 0.2507, 0.8511], ["H", "8f", 0.0871, 0.3157, 0.8932], ["H", "8f", 0.0976, 0.1513, 0.89], ["H", "8f", 0.1084, 0.3103, 0.6644], ["H", "8f", 0.1822, 0.4353, 0.3476], ["H", "8f", 0.2364, 0.3027, 0.6583]], "relaxed_in": "r²SCAN+rVV10", "starting_structure": "a measured one from the Crystallography Open Database"}, "ground_state": {"method": "r²SCAN+rVV10", "program": "dft", "energy_above_hull_meV_per_atom": 301, "magnetic_order": "antiferromagnetic"}, "notes_on_the_results": {"notes": ["The conductivity isn't settled, since the calculation gives its phonons a mean width of 25.3% of their frequencies, counting none as over 100%, which is too wide for the method, whose limit is 8%. That width may be the method's error, since the crystal has stiff bonds, with phonons up to 3402 cm⁻¹, and where such bonds swing, as in a molecular ion, this method can overstate four-phonon scattering. Without four-phonon scattering, whose calculated rates are unsure once they are so high, the mean width would be 4.6%. The fitted force constants give no imaginary phonon.", "The mesh of phonons is too coarse for it. The solution itself came to 1.27 W/(m K), as a mean over directions. That and the figures below may be far off, and count as no values. In our tests, crystals that were too anharmonic mostly came out at 0.4 to 0.9 times their measured conductivities, but CuI at 4 times. The force constants were fitted to the forces in 36 randomly displaced supercells, with Born charges found by perturbation theory with PBEsol+U, on the crystal as relaxed in that, with a U of 8.8 eV on Eu.", "By direction, the solution came to 1.44 W/(m K) along a, 1.41 along b and 0.97 along c.", "The forces are those of the antiferromagnetic state that was calculated, at 0 K. Its spins then have less symmetry than the crystal, so the fit averages the force constants over their domains, and misses the harmonic forces by 0.4%. Heat that the spins carry is left out, and so is their scattering of phonons. That scattering would lower the lattice's part, above all where the spins are disordered. In our test at 300 K, MnF₂, MnO and MnTe, and NiO and Fe₂O₃ with a U, came out at 0.7 to 1.4 times their measured conductivities, but Cr₂O₃ at 3.4 times.", "The heat capacity is 1.80 MJ/(m³ K). In displacements as large as classical thermal motion's, the cubic forces are 13% of the harmonic ones. The strongest bonds set that figure, which says little of a loosely held atom. Over all the modes, most of which carry little heat, the phonons' widths are on average 25.3% of their frequencies, and would be 4.6% without four-phonon scattering. Four-phonon collisions make 57% of the scattering of those that carry the heat.", "Half of the heat is carried by phonons below 41 cm⁻¹, and nine tenths below 186, in a spectrum that reaches 3402 and whose widest gap runs from 1688 to 3023. Half is carried by free paths of over 1.5 nm, in modes that hold 0.69% of the heat capacity. Half is carried by phonons that are faster than 1.8 km/s, and half by those that live longer than 0.78 ps. These medians follow whichever modes still carry the heat, so more scattering can raise them.", "By frequency, in steps of 50 cm⁻¹ from zero, the shares of the heat are 63, 17, 7, 5, 1, 1, 0, 0 and 2%, with 4% above 450. By branch, counted from the lowest at each wavevector, the first 6 carry 22, 25, 12, 6, 3 and 1%, and the other 192 together 30%.", "These are the 8 modes with the largest shares of the heat on this mesh of 90 wavevectors, each with its number of equivalent wavevectors, its frequency, speed and lifetime, and their joint share: branch 2 at q = (0, 0, 1/5), ×2, 20 cm⁻¹, 2.9 km/s, 9.2 ps, 12.2%; branch 1 at q = (0, 0, 1/5), ×2, 14 cm⁻¹, 2.0 km/s, 12 ps, 7.1%; branch 2 at q = (1/3, 0, −1/5), ×2, 28 cm⁻¹, 3.0 km/s, 2.3 ps, 4.0%; branch 1 at q = (0, 1/3, 1/5), ×4, 19 cm⁻¹, 2.6 km/s, 1.4 ps, 3.6%; branch 3 at q = (0, 0, 1/5), ×2, 36 cm⁻¹, 3.8 km/s, 1.4 ps, 3.1%; branch 1 at q = (0, 1/3, 0), ×2, 4 cm⁻¹, 1.8 km/s, 3.4 ps, 2.8%; branch 1 at q = (1/3, 0, −1/5), ×2, 17 cm⁻¹, 1.8 km/s, 3.8 ps, 2.4%; branch 2 at q = (1/3, 0, 0), ×2, 25 cm⁻¹, 3.3 km/s, 1.2 ps, 2.4%. The modes nearest Γ also stand for the longer waves that the mesh misses, so their shares, and those of the lowest frequencies, depend on the mesh. The four-phonon rates are sampled at random, so the lifetime and share of a mode that is scattered mostly that way can be far off.", "It would be 25% higher without four-phonon scattering, the same with one isotope of each element, and the same by relaxation times. Tunnelling between modes gives 91% of it, or 1.2 W/(m K), which is left out of the shares of the heat above. In grains of 100 nm, whose walls scatter every phonon, it is 1.27 W/(m K), or 100% as much. That includes 1.2 W/(m K) of tunnelling, which was calculated again with the walls' scattering added to the modes' widths. Of the heat in those grains, tunnelling aside, half is carried below 42 cm⁻¹ and nine tenths below 192, and the lowest three branches carry 57%. With tunnelling, the conductivity within such a grain is 1.44 W/(m K) along a, 1.41 along b and 0.95 along c. Tunnelling isn't calculated again for the mean values without four-phonon scattering and with one isotope of each element, but is held at 1.2 W/(m K).", "By the fitted force constants, the lowest optical mode at Γ is 49 cm⁻¹, with 70% of its kinetic energy on O (43% on O1) and 11% on N; and the lowest mode of the waves that double the cell, at the zone-boundary point q = (1, 0, 0), is 27 cm⁻¹, moving the atoms mostly along b, with 42% of its kinetic energy on O (13% on O4 and 10% on O3), 34% on Eu and 11% on C. Under 40 cm⁻¹ the fit can be off by tens of cm⁻¹, and can hide a weak instability. A mode can be low because its atoms are heavy, so these shares needn't show which atom is held most loosely.", "At 300 K its phonons are strongly damped. Heat then also shifts their frequencies, which is left out, and can change the value by a third or more. The widths and the four-phonon share may be too high, and the conductivity too low, since the crystal has stiff bonds, with phonons up to 3402 cm⁻¹, and where such bonds swing, as in a molecular ion, this method can overstate four-phonon scattering. Hydrogen's zero-point motion is large, and its effect on the force constants is left out. In our test, r²SCAN gave LiH 1.5 times its measured conductivity, and NaH 3 times a pressed pellet's.", "A separate calculation of its harmonic spectrum, by frozen waves, found no imaginary mode at its own wavevectors.", "The remaining notes are on the crystal's structure and ground state.", "Its Eu has a moment of about 6 μB, which marks it as trivalent, or nearly so. The real trivalent ion has no moment in its ground state, since its orbital moment, which is left out here, cancels its spin. r²SCAN+rVV10 also puts its one empty majority-spin 4f level at or just above the Fermi level, which closes any real gap or makes it far too narrow.", "In its magnetic order, a distortion strains the crystal by up to 0.6% and shifts atoms by up to 0.05 Å, which is averaged out in the structure that is given."]}, "run_times": {"this_property": ["Drawing of randomly displaced supercells: 34 s on 4 vCPUs (Intel Xeon).", "r²SCAN+rVV10 single point, 35 runs (spin-polarised): from 3.5 min (528 atoms, 1 k-point) to 21 min (660 atoms, 2 k-points) on 16 vCPUs (Intel Xeon), summing to 6.5 h.", "r²SCAN+rVV10 single point, 3 runs (660 atoms, 2 k-points, spin-polarised): 8.9 to 20 min each on 32 vCPUs (Intel Xeon), summing to 38 min.", "r²SCAN+rVV10 single point, out of memory, 2 runs (660 atoms, 2×2×2 k-mesh, spin-polarised): 12 to 20 s each on 16 vCPUs (Intel Xeon).", "PBEsol+U single point, 3 runs (132 atoms, spin-polarised): from 38 s (12 k-points) to 5.1 min (40 k-points) on 16 vCPUs, summing to 6.6 min.", "PBEsol+U search for the lowest filling of the orbitals (132 atoms, 2 k-points, spin-polarised, light settings): 13 min on 16 vCPUs (Intel Xeon).", "PBEsol+U relaxation (132 atoms, 12 k-points, spin-polarised, 9 steps): 4.3 min on 16 vCPUs (Intel Xeon).", "PBEsol+U single point with band energies, 2 runs (132 atoms, 40 k-points, spin-polarised): 4.7 min (bands at 48 k-points) and 9.7 min (bands at 46 k-points) on 16 vCPUs (Intel Xeon).", "PBEsol+U DFPT permittivity and Born charges with their ground state (132 atoms, 12 k-points, 16-point k-mesh for the field's response in a reduced basis, spin-polarised): 44 min on 32 vCPUs (Intel Xeon).", "phono3py and FourPhonon, phonon Boltzmann transport with three-phonon scattering and randomly sampled four-phonon processes, after a fit of force constants to given forces (66 atoms, 90 three-phonon q-points): 39 min on 32 vCPUs (AMD EPYC).", "Together these used 179 vCPU-hours."]}}